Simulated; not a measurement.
{"series": "Au on In's site in different crystals", "what_changes": "the host, in order of its band gap", "about": "These values are gathered from the members' own records, and the series may have further members that aren't given here. A pair of members is compared in the methods that have both. The methods disagree on it if two put it in opposite orders, each by more than any stated margin, and it's otherwise too close to tell if one is within that margin. Signs are counted likewise. A percentage is null where the mean size is within the margin. Agreement between methods doesn't show that they're right.", "quantities": [{"quantity": "the donor level, at which it stops being positive, in eV below the conduction-band bottom", "methods_and_checks": ["Each member is one guest atom in a supercell at one k-point, corrected for the cell's size, and usually by a larger cell in r²SCAN, which in narrow gaps has four. With VASP its structures were searched for in PBEsol and relaxed in r²SCAN, with rVV10 where that is named. The hybrids HSE06 and DD-RSH-CAM, in our DFT code, start mainly from those and from each other's, and r²SCAN's levels are set against HSE06's band edges, so the three aren't independent. Spin–orbit coupling is left out. Where an element has several sites, members may be on different ones. A value that isn't settled is left out, and the members' own records have further doubts. On 104 measured levels r²SCAN was 14% of the gap off on average, which passed our mark. It missed on 3d metals on a site and in Ge. On 105 measured levels HSE06 was 13% of the gap off on average, which passed our mark. It missed on 3d metals on a site, on interstitials and in Ge. On 98 measured levels DD-RSH-CAM was 16% of the gap off on average, which passed our mark. It missed on 3d metals on a site, on interstitials, in Ge, on single acceptors, on interstitial hydrogen and on 3d metals. The tests of the method as it's run here weren't blind: the calculation, and our rules for which values count, were refined after results on those cases had been seen, though nothing was fitted to them. In earlier blind tests against measurement, all three passed our mark on hydrogen and missed it on single donors, and r²SCAN passed it on 3d metals and missed it on single acceptors. A level in the gap is never negative, so the tally of signs says nothing here."], "members": [{"member": "InN (P6_3mc)", "note": "A hydrogen-like model gives it in HSE06 and DD-RSH-CAM. It isn't settled in r²SCAN.", "HSE06": 0.0, "DD-RSH-CAM": 0.0}, {"member": "InSb (F-43m)", "note": "None was found in r²SCAN+rVV10. It isn't settled in HSE06 and DD-RSH-CAM."}, {"member": "InAs (F-43m)", "note": "None was found in HSE06. None is counted, though there may be one, in r²SCAN+rVV10 and DD-RSH-CAM."}, {"member": "In3AlAs4 (P-43m)", "note": "None was found in each method."}, {"member": "InP (F-43m)", "note": "None is counted, though there may be one, in each method."}, {"member": "ZnInGaO4 (R3m)", "r²SCAN": 1.31, "HSE06": 1.55, "DD-RSH-CAM": 2.1}, {"member": "InAl3As4 (P-43m)", "r²SCAN": 1.78, "HSE06": 1.89, "DD-RSH-CAM": 1.9}, {"member": "InAlP2 (P-4m2)", "r²SCAN": 1.92, "HSE06": 2.04, "DD-RSH-CAM": 2.07}, {"member": "InAl3P4 (P-43m)", "r²SCAN": 2.04, "HSE06": 2.15, "DD-RSH-CAM": 2.18}, {"member": "InAl7N8 (Cm)", "r²SCAN": 3.09, "HSE06": 3.31, "DD-RSH-CAM": 3.44}], "agreement": {"margin": 0.05, "all methods": {"on_each_member's_sign": {"agree": 5, "disagree": 0, "too_close_to_tell": 1}, "on_each_pair's_order": {"agree": 13, "disagree": 1, "too_close_to_tell": 1}}, "DD-RSH-CAM against HSE06": {"on_each_member's_sign": {"agree": 5, "disagree": 0, "too_close_to_tell": 1}, "on_each_pair's_order": {"agree": 13, "disagree": 1, "too_close_to_tell": 1}, "mean_difference": 0.125, "mean_absolute_difference_as_percent_of_the_mean_size": 6.9, "mean_absolute_difference_in_changes_between_members_as_percent_of_their_mean_size": 16.8}, "r²SCAN against HSE06": {"on_each_member's_sign": {"agree": 5, "disagree": 0}, "on_each_pair's_order": {"agree": 10, "disagree": 0}, "mean_difference": -0.16, "mean_absolute_difference_as_percent_of_the_mean_size": 7.3, "mean_absolute_difference_in_changes_between_members_as_percent_of_their_mean_size": 9.8}}}, {"quantity": "the acceptor level, at which it turns negative, in eV above the valence-band top", "methods_and_checks": ["Each member is one guest atom in a supercell at one k-point, corrected for the cell's size, and usually by a larger cell in r²SCAN, which in narrow gaps has four. With VASP its structures were searched for in PBEsol and relaxed in r²SCAN, with rVV10 where that is named. The hybrids HSE06 and DD-RSH-CAM, in our DFT code, start mainly from those and from each other's, and r²SCAN's levels are set against HSE06's band edges, so the three aren't independent. Spin–orbit coupling is left out. Where an element has several sites, members may be on different ones. A value that isn't settled is left out, and the members' own records have further doubts. On 104 measured levels r²SCAN was 14% of the gap off on average, which passed our mark. It missed on 3d metals on a site and in Ge. On 105 measured levels HSE06 was 13% of the gap off on average, which passed our mark. It missed on 3d metals on a site, on interstitials and in Ge. On 98 measured levels DD-RSH-CAM was 16% of the gap off on average, which passed our mark. It missed on 3d metals on a site, on interstitials, in Ge, on single acceptors, on interstitial hydrogen and on 3d metals. The tests of the method as it's run here weren't blind: the calculation, and our rules for which values count, were refined after results on those cases had been seen, though nothing was fitted to them. In earlier blind tests against measurement, all three passed our mark on hydrogen and missed it on single donors, and r²SCAN passed it on 3d metals and missed it on single acceptors. A level in the gap is never negative, so the tally of signs says nothing here."], "members": [{"member": "InN (P6_3mc)", "note": "None was found in HSE06 and DD-RSH-CAM. None is counted, though there may be one, in r²SCAN."}, {"member": "InSb (F-43m)", "note": "It is probably shallower than is given in r²SCAN+rVV10. It isn't settled in HSE06 and DD-RSH-CAM.", "r²SCAN+rVV10": 0.16}, {"member": "InAs (F-43m)", "note": "A spread carrier makes it less sure in HSE06 and DD-RSH-CAM.", "r²SCAN+rVV10": 0.35, "HSE06": 0.38, "DD-RSH-CAM": 0.33}, {"member": "In3AlAs4 (P-43m)", "r²SCAN+rVV10": 0.61, "HSE06": 0.55, "DD-RSH-CAM": 0.58}, {"member": "InP (F-43m)", "r²SCAN+rVV10": 0.55, "HSE06": 0.46, "DD-RSH-CAM": 0.52}, {"member": "ZnInGaO4 (R3m)", "r²SCAN": 2.81, "HSE06": 2.82, "DD-RSH-CAM": 3.63}, {"member": "InAl3As4 (P-43m)", "r²SCAN": 0.71, "HSE06": 0.63, "DD-RSH-CAM": 0.69}, {"member": "InAlP2 (P-4m2)", "r²SCAN": 0.73, "HSE06": 0.62, "DD-RSH-CAM": 0.7}, {"member": "InAl3P4 (P-43m)", "r²SCAN": 1.03, "HSE06": 0.91, "DD-RSH-CAM": 1.01}, {"member": "InAl7N8 (Cm)", "r²SCAN": 2.22, "HSE06": 2.01, "DD-RSH-CAM": 2.53}], "agreement": {"margin": 0.05, "all methods": {"on_each_member's_sign": {"agree": 8, "disagree": 0}, "on_each_pair's_order": {"agree": 27, "disagree": 0, "too_close_to_tell": 1}}, "DD-RSH-CAM against HSE06": {"on_each_member's_sign": {"agree": 8, "disagree": 0}, "on_each_pair's_order": {"agree": 27, "disagree": 0, "too_close_to_tell": 1}, "mean_difference": 0.201, "mean_absolute_difference_as_percent_of_the_mean_size": 20.4, "mean_absolute_difference_in_changes_between_members_as_percent_of_their_mean_size": 33.2}, "r²SCAN against HSE06": {"on_each_member's_sign": {"agree": 5, "disagree": 0}, "on_each_pair's_order": {"agree": 9, "disagree": 0, "too_close_to_tell": 1}, "mean_difference": 0.102, "mean_absolute_difference_as_percent_of_the_mean_size": 7.6, "mean_absolute_difference_in_changes_between_members_as_percent_of_their_mean_size": 8.3}, "r²SCAN+rVV10 against HSE06": {"on_each_member's_sign": {"agree": 3, "disagree": 0}, "on_each_pair's_order": {"agree": 3, "disagree": 0}, "mean_difference": 0.04, "mean_absolute_difference_as_percent_of_the_mean_size": 12.9, "mean_absolute_difference_in_changes_between_members_as_percent_of_their_mean_size": 70.6}}}, {"quantity": "formation energy from the elements at 0 K, with the Fermi level in mid-gap, in eV", "methods_and_checks": ["The guest comes from its element at 0 K, and any atom that it replaces returns to its own, so no compound limits their chemical potentials. The Fermi level is in the middle of HSE06's gap, and each method has its own lowest charge there. The elements have r²SCAN's structures and magnetic orders in each method, but for weak moments and moves worth under 0.05 eV, and any change that r²SCAN found in a larger supercell is added in each. Unless it's noted otherwise, the r²SCAN and rev-vdW-DF2 values are VASP's, shifted by our DFT code's difference from it on single points in r²SCAN. The HSE06 value comes from the same code and supercells as its levels, with no dispersion forces. The rev-vdW-DF2 value comes from single points in VASP on r²SCAN's structures and spins, at each charge within 0.5 eV of the lowest in r²SCAN. HSE06's and rev-vdW-DF2's formation energies haven't been checked against measurements."], "members": [{"member": "InN (P6_3mc)", "r²SCAN": 4.25, "HSE06": 4.28, "rev-vdW-DF2": 3.72}, {"member": "InSb (F-43m)", "r²SCAN+rVV10": 1.72, "rev-vdW-DF2": 1.39}, {"member": "InAs (F-43m)", "r²SCAN+rVV10": 2.4, "HSE06": 2.17, "rev-vdW-DF2": 2.03}, {"member": "In3AlAs4 (P-43m)", "r²SCAN+rVV10": 2.15, "HSE06": 2.1, "rev-vdW-DF2": 1.61}, {"member": "InP (F-43m)", "r²SCAN+rVV10": 2.29, "HSE06": 2.3, "rev-vdW-DF2": 1.81}, {"member": "ZnInGaO4 (R3m)", "note": "The charge in mid-gap is +1 in r²SCAN, 0 in HSE06, +1 in rev-vdW-DF2.", "r²SCAN": 5.17, "HSE06": 5.37, "rev-vdW-DF2": 4.61}, {"member": "InAl3As4 (P-43m)", "r²SCAN": 2.13, "HSE06": 2.06, "rev-vdW-DF2": 1.74}, {"member": "InAlP2 (P-4m2)", "r²SCAN": 1.96, "HSE06": 1.96, "rev-vdW-DF2": 1.58}, {"member": "InAl3P4 (P-43m)", "r²SCAN": 2.24, "HSE06": 2.23, "rev-vdW-DF2": 1.86}, {"member": "InAl7N8 (Cm)", "r²SCAN": 4.89, "HSE06": 4.8, "rev-vdW-DF2": 4.38}], "agreement": {"margin": 0.1, "all methods": {"on_each_member's_sign": {"agree": 10, "disagree": 0}, "on_each_pair's_order": {"agree": 31, "disagree": 1, "too_close_to_tell": 7}}, "HSE06 against rev-vdW-DF2": {"on_each_member's_sign": {"agree": 9, "disagree": 0}, "on_each_pair's_order": {"agree": 28, "disagree": 1, "too_close_to_tell": 7}, "mean_difference": 0.437, "mean_absolute_difference_as_percent_of_the_mean_size": 16.8, "mean_absolute_difference_in_changes_between_members_as_percent_of_their_mean_size": 14.4}, "r²SCAN against rev-vdW-DF2": {"on_each_member's_sign": {"agree": 6, "disagree": 0}, "on_each_pair's_order": {"agree": 15, "disagree": 0}, "mean_difference": 0.458, "mean_absolute_difference_as_percent_of_the_mean_size": 15.4, "mean_absolute_difference_in_changes_between_members_as_percent_of_their_mean_size": 5.9}, "r²SCAN+rVV10 against rev-vdW-DF2": {"on_each_member's_sign": {"agree": 4, "disagree": 0}, "on_each_pair's_order": {"agree": 6, "disagree": 0}, "mean_difference": 0.43, "mean_absolute_difference_as_percent_of_the_mean_size": 25.1, "mean_absolute_difference_in_changes_between_members_as_percent_of_their_mean_size": 34.9}}}]}